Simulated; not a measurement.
{"formula": "K3Ni2Cl7", "space_group": "I4/mmm", "property": "Bader charges", "method": {"name": "r²SCAN+U (U = 2.4 eV on Ni), with Bader's analysis of the density", "program": "our DFT code", "known_error": "In our tests on over 100 crystals, our DFT code's and VASP's mean charges of an element differed by 0.01 e in the median, and by about 0.3 e at most, in perchlorates, where our DFT code's match a calculation with all the electrons."}, "notes": ["Sites are numbered by element in the order of the structure's list, and are given only where an element's atoms differ by 0.05 e or more.", "A Bader charge is not an oxidation state: in a salt it's usually smaller, and in an alloy it also counts how the atoms share the space.", "Our own script averages the atoms' charges, and gives any maximum of the density on a bond between two like atoms of a non-metal or metalloid to those atoms.", "The remaining notes are on the crystal's structure and ground state.", "In our tests on five chlorides and bromides, the gap in r²SCAN with a U was up to 1.5 eV too narrow.", "r²SCAN+U can choose the wrong magnetic order, or give one to a crystal that really has none."], "structure": {"cell": {"a": 4.831, "c": 24.98}, "sites": [["K", "2a", 0, 0, 0], ["K", "4e", 0, 0, 0.1812], ["Ni", "4e", 0, 0, 0.4017], ["Cl", "2b", 0, 0, 0.5], ["Cl", "4e", 0, 0, 0.3065], ["Cl", "8g", 0, 0.5, 0.0952]], "relaxed_in": "r²SCAN+U (U = 2.4 eV on Ni)", "starting_structure": "a calculated one from the Alexandria database"}, "values": {"mean_charges_e": {"K": 0.88, "Ni": 1.19, "Cl": -0.72}, "charges_of_unlike_sites_e": {"Cl1": -0.7, "Cl2": -0.75, "Cl3": -0.7}, "mean_basin_volumes_Å3": {"K": 21.2, "Ni": 10.1, "Cl": 29.2}}, "ground_state": {"method": "r²SCAN+U", "program": "our DFT code", "energy_above_hull_meV_per_atom": 21, "magnetic_order": "antiferromagnetic"}, "run_times": {"this_property": ["Our DFT code, r²SCAN+U single point with Bader charges (24 atoms, 72 k-points, spin-polarised): 66 s on 16 vCPUs (Intel Xeon)."]}}